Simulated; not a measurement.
{"formula": "LaAcCr2O8", "space_group": "I-4m2", "property": "band gap", "method": {"name": "HSE06, without phonons or spin–orbit coupling, but for the values that name the coupling", "program": "dft", "known_error": "In our tests on 44 magnetic insulators of 3d metals, HSE06 missed the measured gap, mostly an edge of absorption, by 0.7 eV on average, and was usually too wide."}, "notes": ["HSE06 can hold up moments and open a false gap in a compound that is really a metal, as many with one d electron or a mixed valence are.", "That is with the moments along c, and is only an estimate, since a magnet's band edges may be other states in the two methods.", "Coordinates of k are in the reciprocal axes of the conventional cell.", "The remaining notes are on the crystal's structure and ground state.", "r²SCAN+U can choose the wrong magnetic order, or give one to a crystal that really has none."], "values": {"band_gap_eV": 2.22, "gap_type": "direct", "valence_top_at": "zone-boundary point k = (1, 0, 0)", "conduction_bottom_at": "zone-boundary point k = (1, 0, 0)", "least_direct_gap_eV": 2.22, "band_gap_with_spin_orbit_eV": 2.22, "sizes_of_the_largest_moments_within_atomic_spheres_μB": {"Cr": 0.77}}, "structure": {"cell": {"a": 7.527, "c": 6.588}, "sites": [["La", "2a", 0, 0, 0], ["Cr", "2b", 0, 0, 0.5], ["Cr", "2c", 0, 0.5, 0.25], ["Ac", "2d", 0, 0.5, 0.75], ["O", "8i", 0.1706, 0, 0.3311], ["O", "8i", 0.325, 0, 0.9134]], "relaxed_in": "r²SCAN+U (U = 1 eV on Cr)", "starting_structure": "a calculated one from the Alexandria database"}, "ground_state": {"method": "r²SCAN+U", "program": "dft", "energy_above_hull_meV_per_atom": 24, "band_gap_eV": 0.49, "band_gap_with_spin_orbit_eV": 0.49, "magnetic_order": "ferrimagnetic"}, "notes_on_the_results": {"notes": ["Both edges belong to the spin of the negative moments.", "Spin–orbit coupling doesn't change the gap in r²SCAN+U on this structure, and so is taken not to change HSE06's.", "The remaining notes are on the crystal's structure and ground state.", "Its opposed Cr moments are equal, as in an antiferromagnet, and it counts as ferrimagnetic only because no symmetry relates their sites."]}, "run_times": {"this_property": ["HSE06 single point (12 atoms, 32 k-points, spin-polarised): 38 s on 16 vCPUs (Intel Xeon)."]}}